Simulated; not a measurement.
{"formula": "BaPt2ZnIn", "space_group": "I-4m2", "property": "plasma frequency and Fermi velocity", "method": {"name": "r²SCAN", "program": "The DFT code and BoltzTraP2 26.3.1", "known_error": "In our tests on 28 metals, its plasma frequencies missed the measured ones by 13% in the median and were mostly too high, most of all in the magnets Fe and FeSn, at 1.7 and 2.6 times the measured."}, "notes": ["BoltzTraP2 interpolated the bands from 444 irreducible k-points. The sums over the Fermi surface are at 300 K, without spin–orbit coupling. The plasma frequency is Drude's, unscreened. All electrons are taken to have one mean free path λ, which isn't calculated. Correlations that make electrons heavier are left out."], "structure": {"cell": {"a": 4.414, "c": 11.621}, "sites": [["Ba", "2a", 0, 0, 0], ["Pt", "4e", 0, 0, 0.3827], ["Zn", "2c", 0, 0.5, 0.25], ["In", "2d", 0, 0.5, 0.75]], "relaxed_in": "r²SCAN", "starting_structure": "a calculated one from the Open Quantum Materials Database"}, "values": {"plasma_frequency_eV": 5.19, "rms_fermi_velocity_1e5_m_per_s": 7.23, "resistivity_times_mean_free_path_1e-16_ohm_m2": 13.8, "lowest_plasma_frequency_eV": 4.91, "highest_plasma_frequency_eV": 5.32, "resistivity_times_mean_free_path_along_best_axis_1e-16_ohm_m2": 12.7, "resistivity_times_mean_free_path_along_worst_axis_1e-16_ohm_m2": 16.8}, "ground_state": {"method": "r²SCAN", "program": "dft", "energy_above_hull_meV_per_atom": 58, "magnetic_order": "none"}, "notes_on_the_results": {"notes": ["The plasma frequency is 5.32 eV in the ab plane and 4.91 along c, with a root mean square of 5.19. On their own k-mesh, these sums have 0.45 states per eV and atom at the Fermi level.", "The resistivity times λ is 12.7 × 10⁻¹⁶ Ω m² in the ab plane and 16.8 along c, with a harmonic mean of 13.8."]}, "run_times": {"this_property": ["r²SCAN single point with band energies, 4 runs (5 atoms, 400 k-points): from 20 s (bands at 87 k-points) to 34 s (bands at 320 k-points) on 4 vCPUs (AMD EPYC), summing to 1.8 min.", "r²SCAN single point with band energies (5 atoms, 400 k-points, bands at 444 k-points): 16 s on 16 vCPUs (AMD EPYC).", "BoltzTraP2, band interpolation and Boltzmann transport, 3 runs (5 atoms, 5 bands): from 10 s (87 irreducible k-points) to 14 s (444 irreducible k-points) on 4 vCPUs, summing to 35 s.", "Together these used 14 vCPU-minutes."]}}